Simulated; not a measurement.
{"formula": "TaCoSn", "space_group": "F-43m", "property": "phonon spectrum", "method": {"name": "harmonic phonons by finite displacements in r²SCAN", "program": "The DFT code for the forces and phonopy 4.13 for the interpolation, with our own scripts for the force constants and sums", "known_error": "In our tests of r²SCAN on insulators without moments, the highest optical frequency at Γ, without any longitudinal shift, was typically 1.3% from the measured one (91 crystals) and the entropy at 298 K 1.2% (62), with nine in ten within about 6 and 4%, but one soft polar mode was 30% too low."}, "notes": ["The force constants are from frozen waves at 8 distinct wavevectors, on a superlattice that is at least 16 Å across.", "The LO–TO splitting is from Born charges and ε∞ found by perturbation theory with r²SCAN.", "The optical frequencies at Γ are without the shift of the longitudinal modes.", "The sums over the modes are given whether or not the crystal survives to each temperature, and leave out anharmonicity and thermal expansion.", "An instability between the calculated wavevectors could be missed, as could a weak one to a uniform strain.", "The Debye temperature is that of a Debye spectrum with the same mean frequency, and can lie far from the usual one, which rests on the sound waves.", "The dispersion's lines are in the reciprocal axes of the conventional cell, and run from Γ up to the wave that doubles the primitive cell. A point with * is interpolated, which is least sure for the lowest branches, and can make a real mode imaginary. At ζ = 0 the longitudinal modes have their shift for that direction.", "The values leave out spin–orbit coupling.", "The remaining notes are on the crystal's structure and ground state.", "In an intermetallic compound, boride, carbide or silicide of a transition metal, the gap in r²SCAN can be too wide as well as too narrow."], "structure": {"cell": {"a": 5.919}, "sites": [["Ta", "4a", 0, 0, 0], ["Co", "4c", 0.25, 0.25, 0.25], ["Sn", "4b", 0.5, 0.5, 0.5]], "relaxed_in": "r²SCAN", "starting_structure": "a calculated one from the Materials Cloud three-dimensional crystals database, as copied in the data set Massive Atomic Diversity"}, "values": {"has_imaginary_modes": false, "highest_frequency_cm-1": 316, "optical_frequencies_at_gamma_cm-1": [184, 184, 184, 261, 261, 261], "highest_longitudinal_frequency_at_gamma_cm-1": 316, "frequencies_at_zone_boundary_cm-1": {"X": [94, 97, 97, 184, 184, 220, 248, 248, 298], "L": [123, 123, 153, 153, 160, 182, 256, 256, 288]}, "dispersion_cm-1": {"(ζ, 0, 0)": {"ζ = 0": [0, 0, 0, 184, 184, 187, 261, 261, 316], "ζ = 1/4*": [37, 37, 75, 178, 185, 185, 259, 259, 315], "ζ = 1/2": [68, 68, 129, 163, 187, 187, 254, 254, 312], "ζ = 3/4*": [89, 89, 110, 186, 186, 199, 250, 250, 305], "ζ = 1": [94, 97, 97, 184, 184, 220, 248, 248, 298]}, "(ζ, ζ, 0)": {"ζ = 0": [0, 0, 0, 184, 184, 187, 261, 261, 316], "ζ = 1/4*": [53, 63, 97, 174, 178, 188, 258, 261, 309], "ζ = 1/2": [89, 121, 147, 149, 172, 197, 256, 257, 290], "ζ = 3/4*": [95, 114, 118, 167, 189, 212, 250, 253, 286], "ζ = 1": [94, 97, 97, 184, 184, 220, 248, 248, 298]}, "(ζ, ζ, ζ)": {"ζ = 0": [0, 0, 0, 184, 184, 187, 261, 261, 316], "ζ = 1/8*": [37, 37, 61, 182, 182, 186, 261, 261, 313], "ζ = 1/4": [73, 73, 114, 175, 175, 183, 259, 259, 304], "ζ = 3/8*": [105, 105, 150, 164, 164, 180, 256, 256, 293], "ζ = 1/2": [123, 123, 153, 153, 160, 182, 256, 256, 288]}}, "density_of_states": {"bin_width_cm-1": 20, "percent_of_modes": [0, 0, 1, 2, 9, 10, 8, 6, 11, 15, 4, 0, 22, 0, 8, 3]}, "mean_frequency_cm-1": 185, "mean_frequency_by_element_cm-1": {"Ta": 139, "Co": 247, "Sn": 168}, "debye_temperature_of_the_mean_frequency_K": 355, "widest_gap_cm-1": 28, "branch_groups": [{"branches": 6, "range_cm-1": [0, 220], "kinetic_energy_percent": {"Ta": 48, "Sn": 43}}, {"branches": 2, "range_cm-1": [248, 261], "kinetic_energy_percent": {"Co": 79, "Sn": 18}}, {"branches": 1, "range_cm-1": [281, 316], "kinetic_energy_percent": {"Co": 90}}], "zero_point_energy_meV_per_atom": 34.4, "vibrational_free_energy_meV_per_atom": {"50 K": 34, "100 K": 31, "200 K": 15, "298 K": -12, "600 K": -137, "1000 K": -362}, "vibrational_entropy_J_per_K_mol_atoms": {"50 K": 2.3, "100 K": 9.1, "200 K": 21.8, "298 K": 30.7, "600 K": 47.5, "1000 K": 60.1}, "isochoric_heat_capacity_J_per_K_mol_atoms": {"50 K": 5.6, "100 K": 14.5, "200 K": 21.3, "298 K": 23.2, "600 K": 24.5, "1000 K": 24.8}, "isochoric_specific_heat_at_298_K_J_per_g_K": 0.194, "mean_on_site_force_constant_N_per_m": {"Ta": 230, "Co": 222, "Sn": 219}, "rms_displacement_along_one_axis_at_298_K_Å": {"Ta": 0.057, "Co": 0.059, "Sn": 0.06}, "rms_displacement_along_one_axis_at_0_K_Å": {"Ta": 0.028, "Co": 0.036, "Sn": 0.031}}, "ground_state": {"method": "r²SCAN", "program": "dft", "energy_above_hull_meV_per_atom": 0, "magnetic_order": "none"}, "notes_on_the_results": {"notes": ["The zone's boundary is listed only where a wave doubles the cell. The softest mode there has 63% of its kinetic energy on Ta and 37% on Sn, and moves the atoms mostly along the wavevector."]}, "run_times": {"this_property": ["r²SCAN single point, 8 runs: from 7 s (3 atoms, 8×8×8 k-mesh) to 29 s (6 atoms, 256 k-points) on 4 vCPUs (AMD EPYC), summing to 2.8 min.", "r²SCAN single point, 16 runs (12 atoms, 128 k-points): 11 to 21 s each on 16 vCPUs (AMD EPYC), summing to 4.7 min.", "r²SCAN DFPT permittivity and Born charges with their ground state (3 atoms, 7×7×7 k-mesh, further k-points of its own for the field's response): 11 s on 4 vCPUs (AMD EPYC).", "phonopy, phonon spectrum and thermal properties from given force constants (3 atoms): 1 s on 4 vCPUs (AMD EPYC).", "phonopy, phonon density of states from given force constants (3 atoms): 3 s on 4 vCPUs (AMD EPYC).", "phonopy, phonon dispersion from given force constants (3 atoms): 2 s on 4 vCPUs (AMD EPYC).", "Together these used 88 vCPU-minutes."]}}